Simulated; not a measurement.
{"formula": "CuVO(SeO3)2", "space_group": "P2_1/c", "property": "refractive index and optical absorption", "method": {"name": "r²SCAN+rVV10 by independent particles, moved to HSE06's gap, without excitons, local fields, phonons or spin–orbit coupling", "program": "dft", "known_error": "We have no test on magnets, and in our tests on 54 other crystals with direct gaps over 1.2 eV, it missed the refractive index measured below the gap by 3% on average."}, "notes": ["HSE06 can hold up moments and open a false gap in a compound that is really a metal, as many with one d electron or a mixed valence are.", "The onsets share the error of HSE06's gap. In our tests on 44 magnetic insulators of 3d metals, HSE06 missed the measured gap, mostly an edge of absorption, by 0.7 eV on average, and was usually too wide.", "The remaining notes are on the crystal's structure and ground state.", "r²SCAN binds monovalent Cu in oxides too weakly against divalent Cu and the metal, by about 0.1 eV for each Cu atom in our test against measurement. So it makes Cu₂O unstable against CuO and Cu, though the real one is stable.", "Without a U, the gap in r²SCAN+rVV10 of a compound with moments on an open d shell can be several times too narrow.", "r²SCAN+rVV10 can choose the wrong magnetic order, or give one to a crystal that really has none."], "caution": "Some of these results are doubtful; see the notes after them.", "structure": {"cell": {"a": 7.865, "b": 8.826, "c": 8.415, "beta": 101.04}, "sites": [["Cu", "4e", 0.1323, 0.1231, 0.4836], ["V", "4e", 0.2005, 0.5068, 0.4454], ["Se", "4e", 0.1771, 0.673, 0.785], ["Se", "4e", 0.383, 0.2305, 0.2506], ["O", "4e", 0.0587, 0.595, 0.6103], ["O", "4e", 0.0822, 0.5923, 0.9325], ["O", "4e", 0.0839, 0.6534, 0.2748], ["O", "4e", 0.2286, 0.181, 0.0787], ["O", "4e", 0.2772, 0.1028, 0.7702], ["O", "4e", 0.3349, 0.1074, 0.3873], ["O", "4e", 0.365, 0.6109, 0.5179]], "relaxed_in": "r²SCAN+rVV10", "starting_structure": "a measured one from the Crystallography Open Database"}, "values": {"refractive_index_at_long_wavelengths": 2.01, "electronic_permittivity": 4.03, "refractive_index_at_589_nm": 2.1, "refractive_index_at_589_nm_by_polarisation": {"perpendicular to the bc plane": 1.93, "along c": 2.05, "along b": 2.31}, "birefringence_at_long_wavelengths": 0.257, "birefringence_at_589_nm": 0.382, "abbe_number": 8.1, "onset_of_direct_absorption_at_1_per_μm_eV": 2.91, "onset_above_band_gap_eV": 0.01, "onset_of_direct_absorption_at_10_per_μm_eV": 2.93, "direct_absorption_at_589_nm_per_μm": 0, "efficiency_of_an_ideal_solar_cell_0.5_μm_thick_by_direct_absorption_percent": 3.4}, "ground_state": {"method": "r²SCAN+rVV10", "program": "dft", "energy_above_hull_meV_per_atom": 15, "magnetic_order": "antiferromagnetic"}, "notes_on_the_results": {"notes": ["Every transition is moved up by 2.41 eV, which makes the least direct gap 2.91 eV, as in HSE06. That is also its band gap, to within 0.02 eV.", "The transition across r²SCAN+rVV10's least direct gap is forbidden or nearly so: its Kane energy 2|p|²/m is under 0.01 eV. No transition at that point up to 3.0 eV higher has a mean Kane energy of 1 eV. But absorption is strong just above that gap, so the transition across the least direct gap doesn't describe the edge.", "The polarisations' onsets lie close together: their spread, from where one reaches 1 per μm to where all do, is 0.06 eV.", "Up to 10 eV, the mean ε₂, smoothed, has peaks of 4.4 at 3.0 eV, 0.84 at 4.3 eV, 0.75 at 5.0 eV and 5.3 at 8.6 eV.", "Sunlight (AM1.5G) offers 2.4 mA/cm² above the band gap of 2.90 eV, of which a film 500 nm thick on a mirror, with no reflection at its front, absorbs 1.4. With only the radiative loss of a perfect absorber with that gap, a film's efficiency would be 3.4%. That is as uncertain as the absorption near the edge.", "The shift exceeds the gap that it corrects, so the strength of the absorption near the edge is uncertain. Where that absorption is strong, the index is uncertain too, even at long wavelengths. In a magnet one shift for all transitions is crude, and those within an ion's own shell, which colour many such crystals, are missing. Local fields would lower the index and the absorption most for light polarised perpendicular to its layers. In our tests on four layered semiconductors, that index less the one within the layers was 0.2 to 0.6 too high, so a large birefringence may be half the real one, and a small one many times too small or of the wrong sign."]}, "run_times": {"this_property": ["HSE06 single point with band energies (88 atoms, 4 k-points, bands at 3 k-points, spin-polarised): 2.6 min on 32 vCPUs (AMD EPYC).", "r²SCAN+rVV10 single point with independent-particle optics (88 atoms, 36 k-points, 290 empty bands, spin-polarised): 2.0 h on 32 vCPUs (AMD EPYC).", "r²SCAN+rVV10 single point with independent-particle optics (88 atoms, 36 k-points, 1 k-point for the optics, 139 empty bands, spin-polarised): 9.7 min on 16 vCPUs (AMD EPYC).", "Together these used 68 vCPU-hours."]}}